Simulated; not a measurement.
{"formula": "La3NTe3", "space_group": "C2/m", "property": "electronic permittivity and Born charges", "method": {"name": "HSE06 perturbation theory, with the ions held, on the structure from r²SCAN+rVV10", "program": "dft", "known_error": "In our tests of HSE06 on 19 crystals without moments, the electronic permittivity was typically 2% from the measured one, and at worst 35% too low."}, "notes": ["The indices and the reflectance, at normal incidence, hold well below the gap and above the vibrations, and the polarisability is by Clausius and Mossotti's relation. A single permittivity is a mean over directions, and the single index and the reflectance follow from the mean electronic permittivity. The principal indices are listed lowest first, and the birefringence is their spread.", "Tensors have x along a and y in the plane of a and b, and a Born tensor is that of the atom at its site's listed position, with a row for each direction of the field. An element's sites are numbered in the structure's order.", "The structure's stability wasn't tested in HSE06.", "The values leave out spin–orbit coupling.", "The remaining notes are on the crystal's structure and ground state.", "The gap in r²SCAN+rVV10 is typically 20 to 30% too narrow, by our tests."], "caution": "Some of these results are doubtful; see the notes after them.", "structure": {"cell": {"a": 8.797, "b": 13.007, "c": 7.905, "beta": 102.78}, "sites": [["La", "4i", 0.1031, 0, 0.3371], ["La", "8j", 0.2049, 0.3555, 0.2197], ["N", "4i", 0.1691, 0, 0.6508], ["Te", "4g", 0, 0.1633, 0], ["Te", "4h", 0, 0.2525, 0.5], ["Te", "4i", 0.3895, 0, 0.1541]], "relaxed_in": "r²SCAN+rVV10", "starting_structure": "a calculated one from the Alexandria database"}, "values": {"electronic_permittivity": 7.79, "refractive_index": 2.79, "principal_refractive_indices": [2.743, 2.767, 2.859], "birefringence": 0.116, "reflectance_below_the_gap": 0.223, "electronic_polarisability_Å3_per_formula_unit": 36.5, "electronic_permittivity_tensor": [[8.16, 0, -0.09], [0, 7.52, 0], [-0.09, 0, 7.67]], "born_charges_e": [{"site": "La1", "mean": 4.4, "tensor": [[4.5, 0, -0.6], [0, 3.67, 0], [-0.69, 0, 5.04]]}, {"site": "La2", "mean": 3.99, "tensor": [[4.21, 0.37, 0.61], [0.31, 4.24, -0.12], [0.53, -0.11, 3.51]]}, {"site": "N", "mean": -4.57, "tensor": [[-4.3, 0, -1.02], [0, -4.93, 0], [-0.72, 0, -4.48]]}, {"site": "Te1", "mean": -2.6, "tensor": [[-2.63, 0, 0.3], [0, -2.52, 0], [0.25, 0, -2.64]]}, {"site": "Te2", "mean": -2.73, "tensor": [[-3.05, 0, 0.15], [0, -2.32, 0], [0.22, 0, -2.83]]}, {"site": "Te3", "mean": -2.48, "tensor": [[-2.95, 0, -0.04], [0, -2.37, 0], [-0.11, 0, -2.11]]}]}, "ground_state": {"method": "r²SCAN+rVV10", "program": "dft", "energy_above_hull_meV_per_atom": 32, "magnetic_order": "none"}, "notes_on_the_results": {"notes": ["Where the gap without exact exchange is narrow or closed, as it is here, HSE06's electronic permittivity can be far off."]}, "run_times": {"this_property": ["HSE06 single point (14 atoms, 12 k-points): 18 s on 16 vCPUs (AMD EPYC).", "HSE06 DFPT permittivity and Born charges with their ground state (14 atoms, 12 k-points, further k-points of its own for the field's response): 5.3 min on 32 vCPUs (Intel Xeon).", "Together these used 2.9 vCPU-hours."]}}